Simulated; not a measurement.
{"formula": "TlMoCl5", "space_group": "P-1", "property": "relaxed structure and formation energy", "method": {"name": "r²SCAN+U+rVV10 (U = 2.7 eV on Mo)", "program": "our DFT code", "known_error": "On oxides and halides with a U in our tests, it missed measured formation enthalpies by 0.03 eV per atom and volumes by 2% on average. Its competing phases and elements may have used any of our builds. Put on one zero, their energies agreed within 0.13 meV per atom in nine of ten, but about one magnetic run in fifty ended in another state."}, "notes": ["The values with spin–orbit coupling rest on a further run, with no atom moved and the spins started along c. All the others leave it out. In our tests on six compounds, our DFT code and VASP differed by 0.01 eV per atom on average in the coupling's effect on the formation energy.", "The hull is built from a list of measured and predicted phases of these elements, in the same method. Most of those were relaxed by a learned potential and then loosely by DFT, which in a few left the potential's cell as it was.", "The energies of the metals with a U, and of O₂, F₂ and Cl₂, each have a shift that is fitted to measured formation enthalpies.", "A label such as Mo1 counts that element's sites, in the structure's order.", "The formation energy is relative to hcp Tl, Mo's fitted energy and Cl₂'s fitted energy.", "Our list of phases has no other structure of this formula, so none was compared.", "r²SCAN+U+rVV10 can choose the wrong magnetic order, or give one to a crystal that really has none.", "With a U, an order of the d orbitals can distort a crystal far more than it really does."], "caution": "Some of these results are doubtful; see the notes after them.", "values": {"formation_energy_eV_per_atom": -1.116, "energy_above_hull_meV_per_atom": 62, "band_gap_eV": 0.81, "gap_is_direct": false, "least_direct_gap_eV": 1.07, "density_g_per_cm3": 4.39, "volume_Å3_per_atom": 25.83, "magnetic_order": "ferromagnetic", "kind_of_order_is_decided_in_this_method": false, "net_moment_μB_per_formula_unit": 2.0, "formation_energy_with_spin_orbit_eV_per_atom": -1.088, "band_gap_with_spin_orbit_eV": 0.8, "dimensions_of_bonding": 3, "is_polar": false, "nearest_neighbours_Å": {"Mo–Cl": 2.36, "Tl–Cl": 3.25}, "neighbours": {"Tl": "11 Cl at 3.25 to 3.57 Å", "Mo1 and Mo2": "6 Cl at 2.36 to 2.49 Å [MoCl₆ octahedron, angles 86 to 94°]", "Cl1": "2 Mo at 2.49 Å (134° apart) and 2 Tl at 3.40 and 3.51 Å", "Cl2, Cl3 and Cl5": "1 Mo at 2.36 Å and 2 Tl at 3.25 to 3.42 Å", "Cl4": "1 Mo at 2.37 Å and 3 Tl (1 at 3.45, 1 at 3.56 and 1 at 3.57 Å)"}, "lowest_mixture_of_other_formulas": [{"formula": "Tl2MoCl6", "space_group": "I4/mmm", "share_of_atoms": 0.429, "formation_energy_eV_per_atom": -1.194, "structure_is_from": "OQMD"}, {"formula": "TlMoCl6", "space_group": "R3", "share_of_atoms": 0.381, "formation_energy_eV_per_atom": -1.094, "structure_is_from": "our own calculations"}, {"formula": "MoCl3", "space_group": "P-31c", "share_of_atoms": 0.191, "formation_energy_eV_per_atom": -1.309, "structure_is_from": "the Materials Project"}], "energy_above_that_mixture_meV_per_atom": 62}, "structure": {"cell": {"a": 6.615, "b": 6.885, "c": 8.845, "alpha": 77.97, "beta": 70.95, "gamma": 73.16}, "sites": [["Tl", "2i", 0.1567, 0.5345, 0.7239], ["Mo", "1a", 0, 0, 0], ["Mo", "1f", 0.5, 0, 0.5], ["Cl", "2i", 0.1296, 0.0402, 0.6996], ["Cl", "2i", 0.2466, 0.1749, 0.0196], ["Cl", "2i", 0.2548, 0.6831, 0.0228], ["Cl", "2i", 0.3455, 0.3089, 0.3587], ["Cl", "2i", 0.3815, 0.8075, 0.3689]], "relaxed_in": "r²SCAN+U+rVV10 (U = 2.7 eV on Mo)", "before_relaxation": {"source": "a calculated one from the Alexandria database", "space_group": "C2/c", "cell": {"a": 14.15, "b": 7.521, "c": 9.398, "beta": 110.69}, "sites": [["Tl", "4e", 0, 0.4555, 0.25], ["Mo", "4a", 0, 0, 0], ["Cl", "4e", 0, 0.8974, 0.25], ["Cl", "8f", 0.1251, 0.2181, 0.5218], ["Cl", "8f", 0.1268, 0.2155, 0.1125]]}}, "notes_on_the_results": {"notes": ["DFT reaches this structure both by itself and after a learned potential has taken the relaxation's first steps. No distortion of lower symmetry was looked for, except any that an order of spins or orbitals brings, so the crystal may be unstable against one.", "The crystal's relaxation began in space group C2/c with 14 atoms in the primitive cell, and didn't keep that symmetry.", "Through its 11 Cl, Tl shares faces with 2 Tl and 4 Mo, an edge with 1 Tl, and corners with 4 Tl and 1 Mo. Through its 6 Cl, Mo1 shares faces with 4 Tl, and corners with 2 Mo (Mo–Cl–Mo 134°). Through its 6 Cl, Mo2 shares faces with 4 Tl, and corners with 2 Tl and 2 Mo (Mo–Cl–Mo 134°).", "The magnetic order is undecided, since the lowest states are too close to rank with confidence.", "The gap depends on the order: in r²SCAN+U+rVV10 and on the same k-points, another state, with opposed spins and no net moment, has a gap that is 0.39 eV wider.", "Occupations of the d shells' natural orbitals, out of 1 for each spin, with U = 2.7 eV on Mo: Mo1, majority 0.99, 0.98, 0.47, 0.37, 0.35 and minority 0.41, 0.33, 0.22, 0.15, 0.14; Mo2, majority 0.99, 0.98, 0.47, 0.38, 0.35 and minority 0.40, 0.33, 0.22, 0.15, 0.14.", "The electrons with a U may settle in several states, and this is the lowest that a search found in this cell. The orbitals with a U have less symmetry than the starting structure, and the atoms were free to follow.", "The band gap is indirect, from a point near k = (0.58, 0.51, 0.26) to Γ. Both edges of the gap belong to the majority spin. The least direct gap within one spin lies at Γ. Here k is in the reciprocal axes of the conventional cell.", "The gap in r²SCAN+U+rVV10 may be too narrow, but a U on Mo or W can also open a gap in a crystal that is really a metal."]}, "run_times": {"relaxation_and_ground_state": ["The learned potential PET-MAD, first guess at the structure, which DFT may not use (14 atoms): 15 s on 4 vCPUs (AMD EPYC).", "Our DFT code, r²SCAN+U+rVV10 single point, 59 runs: from 5 s (14 atoms, 32 k-points, spin-polarised) to 59 s (28 atoms, 36 k-points, spin-polarised, light settings) on 16 vCPUs, summing to 19 min.", "Our DFT code, r²SCAN+U+rVV10 single point (14 atoms, 60 k-points, light settings): 31 s on 4 vCPUs (Intel Xeon).", "Our DFT code, r²SCAN+U+rVV10 search for the lowest filling of the orbitals, 3 runs (14 atoms, spin-polarised, light settings): from 5.0 min to 12 min (both of those: 9 k-points) on 4 vCPUs (Intel Xeon), summing to 25 min.", "Our DFT code, r²SCAN+U+rVV10 search for the lowest filling of the orbitals (28 atoms, 6 k-points, spin-polarised, light settings): 57 s on 16 vCPUs (Intel Xeon).", "Our DFT code, r²SCAN+U+rVV10 relaxation, 15 runs (spin-polarised): from 6 s (14 atoms, 30 k-points, 2 steps) to 2.9 min (28 atoms, 60 k-points, 14 steps) on 16 vCPUs, summing to 16 min.", "Our DFT code, r²SCAN+U+rVV10 single point with band energies, 3 runs (14 atoms, spin-polarised): from 8 s (40 k-points, bands at 15 k-points) to 34 s (120 k-points, bands at 30 k-points) on 16 vCPUs, summing to 61 s.", "Our DFT code, r²SCAN+U+rVV10+SOC single point with band energies (14 atoms, 40 k-points, bands at 15 k-points): 49 s on 16 vCPUs (Intel Xeon).", "Together these used 12 vCPU-hours."]}}